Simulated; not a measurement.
{"material": "amorphous SiO₂/largely crystalline HfO₂ with an oxide layer of 75% Ti and 25% Bi", "family": "dipole layers between amorphous silica and largely crystalline hafnia", "design": {"dopant": "Ti", "codopant": "Bi", "share": 25}, "added_cations_1e14_per_cm2": {"Bi": 1.81, "Ti": 5.44}, "method": "Learned potentials made this structure. NEP89 quenched the two films, and PET-MAD relaxed them, and then, with every mass set to 25 u, melted the middle of the stack at 5000 K, held it at 3200 K for 4.5 ps, cooled it to 1400 K in 9 ps and then to 100 K, and relaxed it. r²SCAN at 500 eV (PAW, Γ point, dipole correction) then relaxed it for up to 12 steps, towards 0.12 eV/Å. Atoms tagged 0 stayed where the potentials put them, and those tagged 2 moved as one body. The undoped stacks' and crystalline oxides' values were calculated beforehand in the DFT code, with the same PAW files. A threshold shift is the vacuum step of a blank, which is the same stack with a layer of HfO₂, less this stack's.", "check_against_measurements": "This method missed its check: for six elements, differences between mean shifts were 0.32 V off, where 0.25 was allowed and predicting no change gives 0.44. That supports a large change's direction, and not its size. The other quantities are unchecked. No measured shift was compared for Bi. Measured with Ti alone, in other stacks: about +0.25 V for 1 nm of its oxide (Maeng et al., Applied Physics Letters 96, 082905, 2010).", "limits": "There is no silicon channel, gate metal or fixed charge, and the layer was put at the interface by hand. The potentials have no explicit long-range electrostatics. PET-MAD's energies favour large dipoles more than r²SCAN's do, so it probably exaggerates differences between layers. The slab's free faces can set its gap. The melt's height is fixed by an assumed volume for each oxide, which the added thickness mostly repeats.", "note": "This is one small glass. Its step scatters from glass to glass by 0.6 to 1.2 V, depending on the layer, so only the mean of many is a prediction. A state's shares are as the DFT code divides it among the atoms, and another division would give other shares.", "zero_of_the_shifts": "The blank only adds HfO₂ to HfO₂, which should shift nothing, yet its vacuum step lies 0.26 ± 0.05 V from that of the stack with no layer, for an unknown cause. So the zero of these shifts is unsure by about that much, and those from the blank were mostly more negative than the measured ones.", "threshold_shift_of_all_cells_V": {"mean": -0.28, "standard_error": 0.057, "cells": 126, "mean_from_the_stack_with_no_layer": -0.018}, "r2SCAN": {"vacuum_step_hafnia_less_silica_eV": -1.64, "slab_gap_eV": 3.432, "highest_filled_state_shares": {"O": 0.95, "Si": 0.0, "Hf": 0.02, "Ti": 0.03, "Bi": 0.0}, "lowest_empty_state_shares": {"O": 0.21, "Si": 0.0, "Hf": 0.05, "Ti": 0.74, "Bi": 0.01}, "threshold_shift_V": -0.363, "largest_force_left_eV_per_angstrom": 0.105, "dopants": {"Bi": {"effective_coordination_number": 3.3, "oxygen_bond_angstrom": 2.17, "share_of_its_oxygens_on_Si": 0.0, "share_of_its_oxygens_on_Hf": 0.71}, "Ti": {"effective_coordination_number": 4.79, "oxygen_bond_angstrom": 1.902, "share_of_its_oxygens_on_Si": 0.15, "share_of_its_oxygens_on_Hf": 0.74}}, "Si_O_Si_bridges": 45, "oxygens_on_one_Si": 6, "O_O_bonds": 0}, "structure_from_the_learned_potentials": {"cell_angstrom": [10.5, 10.5, 30.0], "elements": "O O Si O Si Si Si O O O O Si O O O O O O O Si O Si O Si O Si Si O O Si O Si O O O O O Si O O Si O Si Si O O Si O O O O Si Si O O O Si O Si O O O O O O O O Si O Si Si O Hf O O Hf O Hf O O Hf O Hf O O O O O Hf Hf O O Hf O O O O Hf O O Hf O O O O O O O Hf Hf O O O O Hf O Hf O Hf Hf O O Hf Hf Hf O O Hf O O Hf O Hf O O O O Hf O Hf O O O O Ti O Ti O O Ti O Bi O O O Bi O O O Ti O Ti O O O O Ti", "tags": "01110001101101101001010101101101101111000100010111111011000110001001110122111111122221211221121121211211112212212122222112221121222221112211212111111111111111111111111", "positions_angstrom": [[1.367, 3.552, 9.352], [0.37, 5.116, 11.074], [6.888, 4.866, 9.888], [4.197, 4.863, 13.793], [2.68, 0.043, 7.556], [1.785, 3.06, 7.855], [7.221, 2.867, 6.24], [3.662, 10.393, 12.718], [9.03, 10.381, 11.033], [1.906, 1.447, 7.788], [7.091, 8.629, 11.565], [3.564, 8.789, 12.602], [5.672, 4.278, 8.944], [2.199, 8.244, 13.246], [6.864, 6.806, 13.414], [3.459, 10.0, 8.902], [3.739, 0.619, 15.253], [0.466, 3.497, 6.93], [2.461, 7.602, 8.882], [3.162, 0.987, 13.799], [6.526, 1.433, 5.839], [0.652, 7.866, 13.482], [8.234, 2.994, 7.592], [7.473, 10.074, 10.861], [9.153, 5.465, 6.862], [7.255, 7.009, 11.867], [6.725, 2.555, 11.71], [6.089, 9.77, 7.073], [6.694, 0.951, 11.295], [5.855, 7.522, 14.436], [8.081, 5.749, 9.181], [10.466, 9.68, 11.098], [1.099, 2.802, 11.917], [5.876, 3.805, 6.453], [3.551, 2.433, 13.284], [0.148, 8.266, 14.954], [6.337, 6.019, 10.939], [1.504, 3.975, 10.907], [10.291, 7.312, 8.176], [7.688, 7.738, 7.651], [4.943, 3.433, 7.764], [9.654, 1.583, 13.101], [8.811, 6.591, 7.983], [9.366, 3.856, 6.71], [3.839, 0.305, 6.409], [3.778, 8.382, 11.051], [5.399, 0.698, 6.805], [2.987, 4.386, 11.432], [8.765, 6.451, 11.762], [6.021, 2.583, 16.1], [10.358, 8.559, 12.249], [9.935, 5.498, 12.34], [8.852, 2.832, 13.758], [5.242, 8.067, 8.863], [7.521, 3.552, 10.664], [9.364, 4.237, 13.157], [3.756, 8.474, 9.434], [8.5, 3.417, 5.321], [6.584, 8.789, 8.24], [5.295, 3.292, 11.741], [4.68, 8.182, 13.584], [1.533, 9.385, 7.26], [3.312, 3.668, 7.553], [7.314, 9.8, 9.289], [7.741, 5.567, 17.171], [0.505, 9.265, 9.653], [5.182, 1.82, 7.996], [0.678, 1.453, 12.644], [7.332, 2.616, 13.222], [4.01, 3.808, 12.587], [1.046, 8.33, 8.439], [0.998, 0.306, 11.568], [8.394, 9.647, 23.145], [4.896, 0.582, 24.672], [8.224, 1.563, 20.618], [1.38, 0.14, 19.147], [8.421, 9.326, 21.008], [3.276, 1.72, 16.884], [8.557, 4.101, 20.916], [10.322, 6.546, 18.893], [10.164, 2.726, 20.556], [10.141, 5.515, 22.863], [1.389, 4.396, 23.149], [3.144, 0.259, 22.86], [3.142, 5.506, 22.854], [8.001, 0.733, 17.687], [10.144, 0.264, 22.852], [4.848, 4.126, 21.005], [9.704, 1.841, 17.026], [6.644, 6.982, 24.245], [1.392, 0.581, 24.673], [1.433, 1.585, 20.667], [1.457, 5.422, 19.465], [1.389, 3.023, 24.623], [1.393, 4.115, 21.069], [6.682, 4.694, 19.378], [4.888, 3.024, 24.627], [8.712, 5.187, 18.967], [3.141, 2.98, 22.667], [1.339, 1.368, 17.259], [6.635, 2.948, 20.535], [8.391, 5.835, 24.679], [6.585, 8.555, 15.457], [3.11, 4.224, 19.156], [8.386, 3.285, 17.965], [0.002, 4.027, 18.991], [10.142, 8.238, 22.666], [6.642, 8.236, 22.662], [4.798, 5.469, 19.291], [10.143, 6.985, 24.251], [4.893, 5.833, 24.668], [1.414, 6.865, 20.855], [10.144, 2.988, 22.665], [4.892, 0.259, 17.47], [3.144, 6.98, 24.242], [3.143, 8.232, 22.658], [10.144, 1.731, 24.247], [6.644, 0.263, 22.855], [6.644, 1.729, 24.25], [3.181, 2.744, 20.575], [10.071, 1.31, 19.051], [8.394, 0.581, 24.673], [1.393, 9.646, 23.144], [3.143, 1.729, 24.251], [10.073, 7.96, 20.46], [6.625, 9.912, 19.362], [8.392, 8.276, 24.618], [3.139, 8.092, 20.586], [4.892, 8.274, 24.616], [8.395, 3.023, 24.621], [4.892, 4.392, 23.148], [6.644, 5.511, 22.857], [8.393, 4.398, 23.15], [1.367, 9.385, 20.891], [4.884, 6.901, 20.766], [5.045, 4.79, 17.359], [1.395, 8.275, 24.617], [4.894, 9.646, 23.144], [4.839, 9.41, 21.005], [6.587, 8.134, 20.464], [1.395, 5.834, 24.674], [1.362, 8.944, 17.432], [6.638, 2.984, 22.67], [5.461, 6.466, 15.611], [4.866, 0.266, 19.454], [8.244, 6.892, 20.264], [8.439, 0.122, 19.444], [4.922, 1.541, 20.846], [0.396, 6.285, 13.369], [10.144, 8.897, 16.579], [9.058, 2.734, 15.35], [3.254, 8.11, 17.034], [5.924, 2.344, 18.745], [3.134, 3.465, 16.093], [1.543, 1.048, 13.95], [6.492, 0.452, 16.1], [3.252, 1.437, 18.956], [8.53, 8.126, 17.128], [3.28, 9.507, 19.111], [6.983, 7.204, 16.938], [2.733, 6.247, 16.115], [6.557, 3.578, 17.467], [5.997, 7.332, 18.508], [9.792, 0.048, 16.121], [9.991, 9.429, 19.035], [3.072, 6.804, 18.842], [3.977, 5.044, 15.672]]}, "structure_after_r2SCAN": {"cell_angstrom": [10.5, 10.5, 30.0], "elements": "O O Si O Si Si Si O O O O Si O O O O O O O Si O Si O Si O Si Si O O Si O Si O O O O O Si O O Si O Si Si O O Si O O O O Si Si O O O Si O Si O O O O O O O O Si O Si Si O Hf O O Hf O Hf O O Hf O Hf O O O O O Hf Hf O O Hf O O O O Hf O O Hf O O O O O O O Hf Hf O O O O Hf O Hf O Hf Hf O O Hf Hf Hf O O Hf O O Hf O Hf O O O O Hf O Hf O O O O Ti O Ti O O Ti O Bi O O O Bi O O O Ti O Ti O O O O Ti", "tags": "01110001101101101001010101101101101111000100010111111011000110001001110122111111122221211221121121211211112212212122222112221121222221112211212111111111111111111111111", "positions_angstrom": [[1.367, 3.552, 9.352], [0.45, 5.349, 10.978], [6.894, 4.862, 9.878], [4.284, 5.021, 13.685], [2.68, 0.043, 7.556], [1.785, 3.06, 7.855], [7.221, 2.867, 6.24], [3.544, 10.531, 12.59], [9.004, 10.302, 11.091], [1.906, 1.447, 7.788], [6.985, 8.664, 11.534], [3.634, 8.919, 12.583], [5.672, 4.278, 8.944], [2.423, 8.246, 13.421], [6.926, 6.854, 13.377], [3.459, 10.0, 8.902], [3.629, 0.768, 15.142], [0.466, 3.497, 6.93], [2.461, 7.602, 8.882], [3.06, 1.126, 13.682], [6.526, 1.433, 5.839], [0.823, 8.004, 13.542], [8.234, 2.994, 7.592], [7.45, 10.087, 10.86], [9.153, 5.465, 6.862], [7.277, 7.072, 11.819], [6.711, 2.588, 11.688], [6.089, 9.77, 7.073], [6.702, 0.975, 11.32], [6.016, 7.772, 14.331], [8.081, 5.749, 9.181], [10.524, 9.822, 11.062], [1.087, 3.102, 11.972], [5.876, 3.805, 6.453], [3.466, 2.599, 13.244], [0.29, 8.411, 15.006], [6.384, 6.007, 10.954], [1.534, 4.149, 10.848], [10.291, 7.312, 8.176], [7.688, 7.738, 7.651], [4.943, 3.433, 7.764], [9.581, 1.816, 12.896], [8.811, 6.591, 7.983], [9.366, 3.856, 6.71], [3.839, 0.305, 6.409], [3.754, 8.417, 11.053], [5.399, 0.698, 6.805], [3.04, 4.526, 11.335], [8.851, 6.735, 11.654], [6.178, 2.871, 15.963], [10.686, 8.835, 12.316], [9.986, 5.729, 12.233], [8.839, 3.067, 13.614], [5.242, 8.067, 8.863], [7.527, 3.542, 10.628], [9.285, 4.482, 12.976], [3.756, 8.474, 9.434], [8.5, 3.417, 5.321], [6.584, 8.789, 8.24], [5.267, 3.296, 11.69], [4.918, 8.542, 13.468], [1.533, 9.385, 7.26], [3.312, 3.668, 7.553], [7.314, 9.8, 9.289], [7.892, 5.946, 17.023], [0.505, 9.265, 9.653], [5.182, 1.82, 7.996], [0.614, 1.676, 12.478], [7.291, 2.769, 13.203], [4.021, 3.928, 12.519], [1.046, 8.33, 8.439], [0.894, 0.658, 11.27], [8.535, 9.99, 22.995], [5.037, 0.925, 24.522], [8.353, 1.913, 20.465], [1.525, 0.489, 19.013], [8.569, 9.68, 20.855], [3.414, 1.987, 16.726], [8.696, 4.449, 20.764], [10.457, 6.916, 18.742], [10.308, 3.082, 20.405], [10.282, 5.858, 22.713], [1.53, 4.739, 22.999], [3.285, 0.602, 22.71], [3.283, 5.849, 22.704], [8.15, 1.086, 17.528], [10.285, 0.607, 22.702], [4.996, 4.478, 20.853], [9.865, 2.163, 16.88], [6.785, 7.325, 24.095], [1.533, 0.924, 24.523], [1.58, 1.951, 20.508], [1.598, 5.787, 19.316], [1.53, 3.366, 24.473], [1.528, 4.472, 20.919], [6.826, 5.032, 19.222], [5.03, 3.367, 24.477], [8.853, 5.542, 18.817], [3.282, 3.323, 22.517], [1.463, 1.73, 17.133], [6.773, 3.3, 20.397], [8.532, 6.178, 24.529], [6.875, 8.786, 15.26], [3.254, 4.597, 19.025], [8.54, 3.649, 17.792], [0.142, 4.388, 18.854], [10.283, 8.581, 22.516], [6.784, 8.579, 22.512], [4.949, 5.824, 19.144], [10.284, 7.328, 24.101], [5.034, 6.176, 24.518], [1.559, 7.224, 20.704], [10.285, 3.331, 22.515], [5.07, 0.605, 17.293], [3.285, 7.322, 24.092], [3.284, 8.575, 22.508], [10.285, 2.074, 24.097], [6.786, 0.606, 22.705], [6.785, 2.072, 24.1], [3.325, 3.104, 20.423], [10.202, 1.653, 18.917], [8.535, 0.924, 24.523], [1.534, 9.989, 22.994], [3.284, 2.072, 24.101], [10.211, 8.308, 20.317], [6.767, 10.258, 19.212], [8.533, 8.619, 24.468], [3.296, 8.456, 20.43], [5.033, 8.617, 24.466], [8.536, 3.366, 24.47], [5.033, 4.734, 22.998], [6.785, 5.854, 22.707], [8.534, 4.741, 23.0], [1.508, 9.741, 20.737], [5.02, 7.248, 20.632], [5.188, 5.086, 17.219], [1.536, 8.618, 24.467], [5.035, 9.988, 22.994], [4.991, 9.765, 20.859], [6.72, 8.482, 20.314], [1.536, 6.177, 24.524], [1.519, 9.31, 17.357], [6.779, 3.327, 22.519], [5.469, 6.846, 15.542], [5.014, 0.627, 19.294], [8.381, 7.242, 20.129], [8.573, 0.47, 19.304], [5.06, 1.894, 20.702], [0.424, 6.458, 13.329], [10.278, 9.208, 16.571], [9.153, 2.976, 15.188], [3.359, 8.4, 16.838], [6.09, 2.659, 18.61], [3.291, 3.734, 15.97], [1.438, 1.142, 13.762], [6.698, 0.783, 15.955], [3.408, 1.799, 18.802], [8.614, 8.534, 17.154], [3.449, 9.881, 18.966], [7.139, 7.573, 16.833], [2.802, 6.49, 16.034], [6.701, 3.892, 17.327], [6.106, 7.673, 18.382], [9.97, 0.333, 16.022], [10.133, 9.775, 18.885], [3.222, 7.175, 18.69], [4.083, 5.328, 15.557]]}, "run_times": ["melt and quench of 2 cells with the learned potential PET-MAD, 64 runs (167 atoms): 2,158 to 6,281 s each on 4 vCPUs (AMD EPYC, Intel Xeon).", "r²SCAN relaxation, 128 runs (167 atoms): 103 to 1,185 s each on 16 vCPUs (AMD EPYC, Intel Xeon).", "HSE06 single point, 4 runs (167 atoms): 488 to 725 s each on 16 vCPUs (AMD EPYC, Intel Xeon)."]}